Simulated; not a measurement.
{"series": "Knocking atoms off bare monoclinic ZrO₂(-111), then modified (O replaced by 2 Cl: 1 in the cell, or 0.8 per nm²), along the normal", "what_changes": "the kicked atoms", "about": "These values are gathered from the members' own records, and the series may have further members that aren't given here. A pair of members is compared in the methods that have both. The methods disagree on it if two put it in opposite orders, each by more than any stated margin, and it's otherwise too close to tell if one is within that margin. Signs are counted likewise. A percentage is null where the mean size is within the margin. Agreement between methods doesn't show that they're right.", "quantities": [{"quantity": "the least kick that takes it off, in eV", "methods_and_checks": ["Molecular dynamics in r²SCAN in VASP, on few k-points, with each threshold found to within 3%. Where surfaces are compared, each has one site, chosen for its few bonds to the host, and beside a foreign atom if any is. It needn't be the easiest site. A group's atoms all get the same velocity, and the threshold for a recoil of just one of them could be quite different. A sample was searched again in other functionals. Three thresholds in r²SCAN were checked against electron-beam damage. A threshold's largest part is the energy to free an atom, which was checked by 24 elements' cohesive energies, without zero-point or spin–orbit terms. In r²SCAN those are a mean of 0.36 eV (6%) off, and the differences between elements 0.51 eV (25%), of which 94% have the right sign. The three thresholds meet the marks that were set beforehand, and those differences miss theirs, of 20%. Neither check has a surface of this sort, so it's unchecked."], "members": [{"member": "Cl from atom 107, with 2 bonds to Zr", "note": "Its own record lists doubts.", "r²SCAN": 6.19}, {"member": "Zr from atom 97, with 7 bonds to Cl and O", "note": "ZrCl₂O leaves. Its own record lists doubts.", "r²SCAN": 19.5}, {"member": "ZrCl from atom 97, with 7 bonds to Cl, O and Zr", "note": "ZrCl₂O leaves. Its own record lists doubts.", "r²SCAN": 22.9}]}, {"quantity": "the frozen removal energy, in eV", "methods_and_checks": ["In VASP, on few k-points. The energy to take the kicked atoms far away with every atom frozen, theirs and the slab's, as single points on the r²SCAN structure. The slab and the free atoms are each neutral, and each the lowest that a few starting spins led to. The other methods start from r²SCAN's electronic states, and only rVV10 has long-range dispersion. Nothing relaxes, so it's more than a desorption energy. It can't be measured."], "members": [{"member": "Cl from atom 107, with 2 bonds to Zr", "note": "Its own record lists doubts.", "r²SCAN": 5.48, "r²SCAN+rVV10": 5.62, "PBEsol": 5.61, "RPBE": 4.97, "HSE06": 5.4}, {"member": "Zr from atom 97, with 7 bonds to Cl and O", "note": "Its own record lists doubts.", "r²SCAN": 23.63, "r²SCAN+rVV10": 23.96, "PBEsol": 23.94, "RPBE": 21.66, "HSE06": 24.17}, {"member": "ZrCl from atom 97, with 7 bonds to Cl, O and Zr", "note": "Its own record lists doubts.", "r²SCAN": 20.29, "r²SCAN+rVV10": 20.75, "PBEsol": 20.4, "RPBE": 18.03, "HSE06": 20.59}], "agreement": {"margin": 0.1, "all methods": {"on_each_member's_sign": {"agree": 3, "disagree": 0}, "on_each_pair's_order": {"agree": 3, "disagree": 0}}, "r²SCAN+rVV10 against r²SCAN": {"on_each_member's_sign": {"agree": 3, "disagree": 0}, "on_each_pair's_order": {"agree": 3, "disagree": 0}, "mean_difference": 0.31, "mean_absolute_difference_as_percent_of_the_mean_size": 1.9, "mean_absolute_difference_in_changes_between_members_as_percent_of_their_mean_size": 1.8}, "PBEsol against r²SCAN": {"on_each_member's_sign": {"agree": 3, "disagree": 0}, "on_each_pair's_order": {"agree": 3, "disagree": 0}, "mean_difference": 0.183, "mean_absolute_difference_as_percent_of_the_mean_size": 1.1, "mean_absolute_difference_in_changes_between_members_as_percent_of_their_mean_size": 1.1}, "RPBE against r²SCAN": {"on_each_member's_sign": {"agree": 3, "disagree": 0}, "on_each_pair's_order": {"agree": 3, "disagree": 0}, "mean_difference": -1.58, "mean_absolute_difference_as_percent_of_the_mean_size": 9.6, "mean_absolute_difference_in_changes_between_members_as_percent_of_their_mean_size": 9.6}, "HSE06 against r²SCAN": {"on_each_member's_sign": {"agree": 3, "disagree": 0}, "on_each_pair's_order": {"agree": 3, "disagree": 0}, "mean_difference": 0.253, "mean_absolute_difference_as_percent_of_the_mean_size": 1.9, "mean_absolute_difference_in_changes_between_members_as_percent_of_their_mean_size": 3.4}}}]}